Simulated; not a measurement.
{"molecule": "Al(NH2)2", "what": "The cross section and rate for the ionisation of diamidoaluminium by electrons, with its polarisability, in the gas", "formula": "H4AlN2", "ligands": {"NH2": "amido"}, "about": "Each species is calculated as one molecule in vacuum, in its lowest form found. Molecules are chosen to fill series, and some have never been made.", "series": ["The ions of M(NH2)2, in the gas", "The ions of Al(NH2)X, in the gas", "The ions of AlX2, in the gas", "The ions of AlH₂₋ₙ(NH2)ₙ, in the gas", "The ions of AlMe₂₋ₙ(NH2)ₙ, in the gas", "The ions of AlF₂₋ₙ(NH2)ₙ, in the gas", "The ions of AlCl₂₋ₙ(NH2)ₙ, in the gas", "The ions of Al(NH2)ₙ, in the gas"], "method": {"structure": "The lowest form found of the neutral, a doublet, from starts that the learned potential OrbMol-v2 proposed. It was relaxed in ωB97X-D3(BJ), in PySCF.", "cross_section": "The binary-encounter-Bethe (BEB) model of Kim and Rudd (Phys. Rev. A 50, 3954), a formula with no fitted constant, on the binding and kinetic energies of Hartree–Fock orbitals from PySCF 2.15.1. Those are in def2-TZVP. The level with the largest share (96%) of the orbital that ωB97X-D3(BJ)'s ion lacks is moved to ωB97M-V's vertical ionisation energy, as is any that lies above that, and the others keep Hartree–Fock's energies, which are often too deep. The rates depend strongly on those levels, so they're rougher than the peak. It's the total over all the ions that a collision gives, but leaves out excitation followed by autoionisation. Orbitals of like energies are listed together. Atoms beyond Ne have that basis uncontracted, and SBKJC core potentials, after Huo and Kim (Chem. Phys. Lett. 319, 576). Ionisation from those cores is left out.", "on_G₀W₀'s_levels": "The same sum, on ωB97X-D3(BJ)'s orbitals in that basis, with their binding energies from PySCF's G₀W₀ (density-fitted, by analytic continuation), and with no level moved. Each estimates a band of the photoelectron spectrum, without spin–orbit coupling, though beyond about 20 eV a real band often breaks up into satellites. Levels that DFT puts deeper than 40 eV only keep DFT's energies, and are marked so. A level's make-up is Löwdin's, in the free atoms' orbitals. Each spin has levels of its own, which only roughly stand for the ion's multiplets.", "dipole_and_polarisability": "ωB97M-V without its VV10 term, in PySCF, with all electrons in x2c-TZVPPall and diffuse functions. The polarisability is the electronic part alone, from the dipole in small static fields."}, "checks_against_measurements": ["On 13 measured peak cross sections of main-group molecules (etchants, CO2 and halides of Si, Ga, Ge and Sn), BEB on Hartree–Fock's levels is off by a mean of 1.54 Å² (20.6%), and it misses the limits that were set beforehand (20% in values, 50% in their differences, and 85% of those with the right sign). Its mean signed error is -9.8%, and its largest is 3.71 Å². Its differences between related molecules are 38% off, and 10 of the 11 that are clearly not zero have the right sign. On those 13, BEB on G₀W₀'s levels is off by 22.7%, and misses the limits too. On 7 more (alcohols, oxides of nitrogen and C2H2), which are too few to judge, the two are off by 12.5% and 20.6%, or 16.1% and 19.5% with a rough value for SiMe4.", "The rates, and the cross sections away from the peak, aren't checked.", "On 240 measured photoelectron bands up to 20 eV, of 50 small closed-shell molecules with no metal (matched in order), G₀W₀ is off by a mean of 0.24 eV (1.6%) and at most 1.0 eV, which passes the limit of 3% that was set beforehand. On 58 measured first bands of closed shells, many with heavy atoms, G₀W₀ is off by a mean of 0.15 eV (1.3%) and at most 0.5 eV, which passes the limit of 3% that was set beforehand. Radicals' aren't checked.", "On 16 measured polarisabilities (of hydrides, halides, three metallocenes and OsO4), ωB97M-V is off by a mean of 0.31 Å³ (3.6%), which passes the limit of 6% that was set beforehand, as do its trends. It had no case like this one, so this counts as unchecked."], "vertical_ionisation_energy_eV": {"ωB97M-V": 7.57, "PBE0-D3(BJ)": 7.82, "r²SCAN-D4": 7.85, "B2GP-PLYP-D3(BJ)": 7.73, "CCSD(T)": 7.74}, "Hartree–Fock_orbitals_[binding_eV,kinetic_eV,electrons]": [[8.2, 13.7, 1, "moved to the ionisation energy"], [10.3, 39.7, 2], [11.0, 35.1, 2], [14.2, 39.5, 1], [14.6, 40.1, 1], [15.9, 32.3, 1], [16.5, 30.7, 1], [16.9, 35.3, 2], [17.3, 33.9, 2], [29.8, 48.9, 4], [422.1, 601.9, 4]], "BEB_cross_section_Å²": {"8 eV": 0.0863, "10 eV": 0.5, "12 eV": 1.14, "15 eV": 2.17, "20 eV": 3.94, "30 eV": 6.33, "50 eV": 8.13, "70 eV": 8.39, "100 eV": 8.02, "200 eV": 6.23, "500 eV": 3.6, "1000 eV": 2.17}, "its_peak": {"eV": 68, "Å²": 8.4}, "BEB_rate_coefficient_for_Maxwellian_electrons_m³_per_s": {"kT = 2 eV": {"value": 6.2e-16, "with_the_methods'_highest_and_lowest_ionisation_energies": [5.3e-16, 6.2e-16]}, "kT = 3 eV": {"value": 3.4e-15, "with_the_methods'_highest_and_lowest_ionisation_energies": [3.1e-15, 3.4e-15]}, "kT = 5 eV": {"value": 1.6e-14, "with_the_methods'_highest_and_lowest_ionisation_energies": [1.6e-14, 1.6e-14]}, "kT = 10 eV": {"value": 6.9e-14, "with_the_methods'_highest_and_lowest_ionisation_energies": [6.7e-14, 6.9e-14]}}, "on_G₀W₀'s_levels": {"G₀W₀_levels_[binding_eV,kinetic_eV,electrons,make-up]": [[8.0, 15.4, 1, "41% Al 3s, 40% Al 3p"], [9.5, 41.0, 2, "99% N 2p"], [10.3, 35.0, 2, "84% N 2p"], [13.4, 41.0, 2, "78% N 2p"], [15.0, 31.6, 1, "72% N 2p"], [15.3, 30.3, 1, "69% N 2p, 21% Al 3s"], [16.2, 35.6, 3, "65% N 2p, 32% H 1s"], [16.4, 34.6, 1, "65% N 2p, 31% H 1s"], [26.0, 49.7, 4, "62% N 2s, 28% H 1s"], [391.0, 601.4, 4, "100% N 1s", "DFT's"]], "BEB_cross_section_Å²": {"8 eV": 0.0041, "10 eV": 0.415, "12 eV": 1.2, "15 eV": 2.34, "20 eV": 4.36, "30 eV": 6.96, "50 eV": 8.87, "70 eV": 9.12, "100 eV": 8.69, "200 eV": 6.72, "500 eV": 3.88, "1000 eV": 2.33}, "its_peak": {"eV": 66, "Å²": 9.13}, "BEB_rate_coefficient_for_Maxwellian_electrons_m³_per_s": {"kT = 2 eV": 5.8e-16, "kT = 3 eV": 3.5e-15, "kT = 5 eV": 1.8e-14, "kT = 10 eV": 7.5e-14}, "agreement": "Its first level, at 7.97 eV, is 5% above ωB97M-V's vertical ionisation energy. Its peak is 9% above that on Hartree–Fock's levels, and its rate at kT = 3 eV is 2% above theirs."}, "in_ωB97M-V": {"dipole_moment_D": 0.55, "mean_polarisability_Å³": 8.39}, "atoms_in_ωB97X-D3(BJ)_Å": "Al 0.000 0.000 0.000; N -0.399 -0.136 -1.730; H 0.265 -0.024 -2.478; H -1.315 -0.338 -2.101; N -1.306 -0.230 1.188; H -2.268 -0.435 0.963; H -1.185 -0.172 2.186", "run_times": ["ωB97X-D3(BJ) relaxations of a neutral species, with its vibrations, and its single points in four functionals and with spin–orbit coupling, and its ions at that structure, its Hartree–Fock orbitals and its dipole in small fields, in PySCF (7 atoms): 206 s on 4 vCPUs (Intel Xeon).", "ωB97X-D3(BJ) single points of a neutral and its cation, with the neutral's Hartree–Fock orbitals and G0W0 levels, in PySCF (7 atoms): 21 s on 4 vCPUs (AMD EPYC)."]}